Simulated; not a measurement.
{"formula": "CeFe2Si2", "space_group": "I4/mmm", "property": "optical response and colour of a metal", "method": {"name": "r²SCAN", "program": "dft", "known_error": "In our tests on 21 metals, its reflectance near 633 nm missed the measured one by 4 percentage points in the median, but by 19 to 28 in copper, TiN and AuAl₂, and in an earlier test by 38 in VN."}, "notes": ["The spectrum is that of independent particles, without local fields or spin–orbit coupling. The free electrons' damping isn't calculated, but taken as 0.1 eV. The transitions between bands are smeared by 0.1 eV, and their lifetimes, which would smooth peaks and dips, are left out.", "A reflectance is a flat surface's at normal incidence, and the colour is that of its mirror reflection in daylight. They and ε are means over polarisations. The film is free-standing and has that mean ε, and the sunlight is AM1.5G. The sphere is far smaller than the wavelength, and a value for a range is a mean over photon energy.", "These are the figures of the magnetic order that is given, and can change much with that order. The plasma energy and colour can be far off if the moments are false. Correlation, which makes the electrons of a narrow f band heavier, is left out, so the real plasma energies are probably lower. r²SCAN misplaces the f levels of Ce, so the transitions from or to them are unreliable.", "The lowest plasmon is taken as the first energy at which ε₁ rises through zero with an ε₂ under 2, or under 5 if that zero is sharp. The strongest peak of energy loss can lie far higher. Over 8 eV ε₁ often grazes zero, so the plasmon can be many eV wide, and another zero could have counted. Its energy hasn't been tested against measurement.", "The remaining notes are on the crystal's structure and ground state.", "r²SCAN leaves the 4f electron of trivalent Ce at the Fermi level, which can make an insulator a metal. A partly filled 4f shell has several states in r²SCAN, and a calculation can end in one that is up to 0.1 eV per atom above the lowest.", "r²SCAN can give a metal moments that are too large, or that the real one lacks, and can choose the wrong order."], "structure": {"cell": {"a": 3.941, "c": 10.59}, "sites": [["Ce", "2a", 0, 0, 0], ["Fe", "4d", 0, 0.5, 0.25], ["Si", "4e", 0, 0, 0.3832]], "relaxed_in": "r²SCAN", "starting_structure": "a calculated one from the Materials Project"}, "values": {"unscreened_plasma_energy_of_free_electrons_eV": 2.04, "least_unscreened_plasma_energy_over_polarisations_eV": 1.91, "polarisation_of_plasmon_and_onset": "along c", "lowest_plasmon_eV": 15.88, "interband_onset_eV": null, "reflectance_percent": {"450 nm": 45, "550 nm": 47, "633 nm": 49, "650 nm": 50}, "permittivity_at_633_nm": {"ε1": 0.96, "ε2": 16}, "interband_ε2": {"0.5 eV": 54, "0.75 eV": 52, "1 eV": 40, "1.25 eV": 31, "1.5 eV": 23, "2 eV": 16, "3 eV": 11, "5 eV": 9.0}, "colour_CIELAB": {"L*": 74, "a*": 0, "b*": 3, "C*": 3}, "sunlight_absorbed_by_an_opaque_piece_percent": 46, "daylight_through_a_10_nm_film_percent": 29, "width_of_hyperbolic_range_eV": 0.0, "absorption_of_a_small_sphere_in_water_um2_per_um3": {"400 to 700 nm": 17, "700 to 1350 nm": 5.4}, "mean_interband_ε2_from_800_to_2500_nm": 40}, "ground_state": {"method": "r²SCAN", "program": "dft", "energy_above_hull_meV_per_atom": 0, "magnetic_order": "ferromagnetic"}, "notes_on_the_results": {"notes": ["The free electrons' plasma energy is 2.04 eV (1.9 across c and 2.3 along c). The plasmon is given for light polarised along c, where the crystal conducts best. That polarisation's ε₁ first rises through zero at 0.23 eV, but with an ε₂ of 69 that is too damped to count as a plasmon. The lowest zero that is sharp, or has little loss, is the plasmon at 15.88 eV.", "Up to 8 eV, the mean ε₂ of the transitions between bands has a local peak of 59 at 0.6 eV. For light polarised along c, the ε₂ of the transitions between bands is already over 1 at 0.3 eV, the lowest energy that is looked at, so no onset is given. A clear window, in which it stays under 1 just above the plasmon, is looked for only where the plasmon lies under 5 eV.", "At 633 nm, depending on the polarisation, it reflects 52% across c and 43% along c, a contrast of 8 points by the unrounded values.", "The absorption of a small sphere of it in water has no strong, clear peak between 0.5 and 5 eV, but rises to 45 μm² per μm³ by 5 eV. The sphere's plasmon needs ε₁ near −3.5 and a small ε₂.", "From 0.66 eV to 1.89 eV, ε₁ is negative for one polarisation and positive for another. But to count as hyperbolic it has to be larger in size than ε₂ in both, and no such range is 0.05 eV wide. Within that stretch it comes nearest at 0.76 eV, where ε is 28 + 46i across c and −17 + 66i along c."]}, "run_times": {"this_property": ["r²SCAN single point with independent-particle optics (5 atoms, 1,152 k-points, 48 empty bands, spin-polarised): 19 min on 4 vCPUs (AMD EPYC)."]}}